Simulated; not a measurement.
{"formula": "MgCdTe2", "space_group": "Cm", "property": "point defect", "of": {"defect": "Cd on Mg's site", "site": ["Mg", "2a", 0.2507, 0, 0.7508]}, "method": {"name": "DD-RSH-CAM supercell at one k-point, with the atoms held where r²SCAN+rVV10 left them after a search in PBEsol, and corrected for its size", "program": "VASP 6.6.1, with our DFT code for the band gap and the permittivities, and pydefect 0.10.1 for the correction", "known_error": "This sort of defect wasn't checked systematically, but donors' levels deeper than 0.1 eV were 0.4 eV from measured ones on average, and anion vacancies' 0.2 eV."}, "notes": ["Charges from +2 to −2 were calculated, in a supercell of 48 atoms whose images lie 12.1 Å apart. There, at one mean-value k-point, away from Γ, VASP relaxed 18 defect structures with PBEsol, and then, with r²SCAN+rVV10, the best at each charge that the defect held. A relaxation stops, often at its first step in the second functional, once it is predicted to gain under 4 meV more in the first or 8 meV in the second, and that gain is counted. One that runs out of steps may have up to 50 meV left. The size correction (after Kumagai and Oba) uses a static permittivity of 8.6 to 8.7 by axis. Of two sites it is on the one that is lowest at a charge of 0, by 0.00 eV in PBEsol. Its other charges were started only there, and on another site its levels may differ.", "An electron that might trap itself beside it wasn't sought. Only the nearest neighbours are listed, so longer bonds may be left out.", "The remaining notes are on the crystal's structure and ground state.", "The gap in r²SCAN+rVV10 is typically 20 to 30% too narrow, by our tests.", "With spin–orbit coupling a gap in r²SCAN+rVV10 is usually too narrow, so it needn't be nearer the real one than the gap without."], "values": {"host_band_gap_eV": 2.93, "stable_charges": [0], "transition_levels": []}, "structure": {"cell": {"a": 15.197, "b": 4.586, "c": 7.92, "beta": 100.07}, "sites": [["Mg", "2a", 0, 0, 0], ["Mg", "2a", 0.2507, 0, 0.7508], ["Cd", "2a", 0.5011, 0, 0.5003], ["Cd", "2a", 0.7504, 0, 0.2471], ["Te", "2a", 0.065, 0, 0.6922], ["Te", "2a", 0.3123, 0, 0.4398], ["Te", "2a", 0.5613, 0, 0.1826], ["Te", "2a", 0.814, 0, 0.9322]], "relaxed_in": "r²SCAN+rVV10", "starting_structure": "a calculated one from the Alexandria database"}, "ground_state": {"method": "r²SCAN+rVV10", "program": "our DFT code", "energy_above_hull_meV_per_atom": 2, "magnetic_order": "none"}, "notes_on_the_results": {"notes": ["VASP then ran DD-RSH-CAM on two of the defect's structures and on the perfect cell, with the atoms held. Those are the states that were stable in r²SCAN or might become so, and the hybrid hasn't tested any other charge. The valence-band top is the perfect cell's highest level, moved by r²SCAN's step from its k-point to the true top, and the gap of 2.9 eV is DD-RSH-CAM's by our DFT code. These values leave out spin–orbit coupling, which narrows the ground state's gap by 0.25 eV. DD-RSH-CAM's share of exact exchange falls from 100% at short range to 17% at long range, which is the inverse of the crystal's electronic permittivity, and is half way between at 0.4 Å.", "The defect is neutral at every Fermi level, with no level found in the gap. No positive state was found to be stable in the gap (though the crossing (+2/0) lies only 0.21 eV inside the valence band). No negative state was found to be stable in the gap.", "Counting from the valence-band top, the study from r²SCAN+rVV10's energies, in HSE06's gap of 2.4 eV, has no level in the gap.", "At a charge of 0, it has 4 Te at 2.81 Å, where Mg had 4 Te at 2.78 Å."]}, "run_times": {"this_property": ["Our DFT code, r²SCAN DFPT permittivity and Born charges with their ground state (8 atoms, 72 k-points, further k-points of its own for the field's response): 49 s on 16 vCPUs (AMD EPYC).", "Our DFT code, RPA@r²SCAN dielectric matrix at one q-point with its ground state (8 atoms, 3 k-points, 1,133 empty bands, 150 eV screening cutoff): 35 s on 16 vCPUs (AMD EPYC).", "Our DFT code, DD-RSH-CAM single point (8 atoms, 36 k-points): 68 s on 16 vCPUs (AMD EPYC).", "Our DFT code, DD-RSH-CAM's screened stand-in single point with band energies (8 atoms, 36 k-points, bands at 1 k-point): 92 s on 16 vCPUs (AMD EPYC).", "Our DFT code, r²SCAN single point, 2 runs (8 atoms): 9 s (36 k-points) and 25 s (128 k-points) on 4 vCPUs.", "Our DFT code, r²SCAN single point with band energies (8 atoms, 36 k-points, bands at 100 k-points): 13 s on 16 vCPUs (AMD EPYC).", "Our DFT code, r²SCAN single point with band energies, 4 runs (8 atoms): from 8 s (36 k-points, bands at 10 k-points) to 24 s (80 k-points, bands at 4 k-points) on 4 vCPUs (AMD EPYC), summing to 51 s.", "Our DFT code, HSE06 single point with band energies (8 atoms, 36 k-points, bands at 1 k-point): 64 s on 16 vCPUs (AMD EPYC).", "Our DFT code, r²SCAN DFPT Γ-point phonons, permittivity and Born charges with their ground state (8 atoms, 72 k-points, further k-points of its own for the field's response): 1.8 min on 16 vCPUs (AMD EPYC).", "pydefect, finite-size charge corrections, 15 runs: 2 s each on 4 vCPUs (AMD EPYC), summing to 30 s.", "Its runs, timed or not, include those on the perfect crystal, and the semilocal search for the defect's structures."]}}